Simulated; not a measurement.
{"formula": "Cd2Sn2Sb3P", "space_group": "C2", "property": "band gap under pressure", "method": {"name": "r²SCAN+rVV10, from cells of slightly less and more volume with the shape and atoms relaxed, at 0 K", "program": "dft", "known_error": "In our tests of r²SCAN on nine mostly stiff crystals without moments, the gap's dE/d ln V was on average 1.0 eV from the measured one and its dE/dP 7 meV per GPa, though a soft crystal's error per GPa can be many times that."}, "caution": "Some of these results are doubtful; see the notes after them.", "values": {"gap_slope_with_pressure_meV_per_GPa": null, "gap_slope_with_log_volume_eV": null, "least_direct_gap_slope_with_log_volume_eV": null, "hydrostatic_bulk_modulus_GPa": 49.0}, "structure": {"cell": {"a": 13.976, "b": 6.402, "c": 6.34, "beta": 116.14}, "sites": [["Cd", "4c", 0.1145, 0, 0.841], ["Sn", "4c", 0.121, 0.4638, 0.3845], ["Sb", "2a", 0, 0.7268, 0], ["Sb", "4c", 0.2497, 0.7253, 0.758], ["P", "2b", 0, 0.2407, 0.5]], "relaxed_in": "r²SCAN+rVV10", "starting_structure": "a calculated one from the Open Quantum Materials Database"}, "ground_state": {"method": "r²SCAN+rVV10", "program": "dft", "energy_above_hull_meV_per_atom": 17, "band_gap_eV": 0.08, "band_gap_with_spin_orbit_eV": 0.0, "magnetic_order": "none"}, "notes_on_the_results": {"notes": ["With 1% less and more volume (steps of 0.01 in ln V), and the shape and atoms relaxed, the pressure changes by +0.50 and −0.48 GPa, which is a bulk modulus of 49.0 GPa. Each 1% of volume changes a by 0.34%, b by 0.31% and c by 0.35%, and the angles too.", "The r²SCAN+rVV10 gap falls under 0.05 eV, which counts as none, when stretched, so no slope is given. From the squeezed cell to the stretched one, the conduction bands begin 0.123, 0.081 and 0.040 eV above the top of the valence bands.", "Spin–orbit coupling closes the gap in r²SCAN+rVV10, so these values, which leave it out, may be far off.", "The remaining notes are on the crystal's structure and ground state.", "In r²SCAN+rVV10, a gap as narrow as this crystal's is often half the real one, or less."]}, "run_times": {"this_property": ["r²SCAN+rVV10 relaxation in a fixed cell, 7 runs (8 atoms, 360 k-points): from 20 s (1 step) to 75 s (5 steps) on 16 vCPUs (AMD EPYC), summing to 4.9 min.", "r²SCAN+rVV10 single point with band energies, 3 runs (8 atoms): from 16 s (96 k-points, bands at 141 k-points) to 28 s (200 k-points, bands at 242 k-points) on 16 vCPUs (AMD EPYC), summing to 66 s.", "Together these used 95 vCPU-minutes."]}}